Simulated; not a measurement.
{"formula": "Ba2ZnF6", "space_group": "I4/mmm", "property": "point defect", "of": {"defect": "Zn on Ba's site"}, "method": {"name": "r²SCAN supercell at one k-point, searched from several starting structures in PBEsol, corrected for its size, and set against HSE06's band edges", "program": "VASP 6.6.1, with our DFT code for the band edges and the permittivity, and pydefect 0.10.1 for the correction", "known_error": "This sort of defect wasn't checked systematically, but donors' levels deeper than 0.1 eV were 0.4 eV from measured ones on average, and anion vacancies' 0.6 eV; formation energies were 0.5 eV off for Schottky and Frenkel pairs, nearly all in halides, and a like calculation of neutral oxygen vacancies was 0.8 eV off."}, "notes": ["Charges from +2 to −2 were calculated, in a supercell of 81 atoms whose images lie 11.8 Å apart. There, at one mean-value k-point, away from Γ, VASP relaxed 19 defect structures with PBEsol, and then, with r²SCAN, the best at each charge that the defect held. A relaxation stops, often at its first step in the second functional, once it is predicted to gain under 4 meV more in the first or 8 meV in the second, and that gain is counted. One that runs out of steps may have up to 50 meV left. The size correction (after Kumagai and Oba) uses a static permittivity of 14.6 to 15.9 by axis.", "An electron that might trap itself beside it wasn't sought. Only the nearest neighbours are listed, so longer bonds may be left out.", "The remaining notes are on the crystal's structure and ground state.", "The gap of a halide in r²SCAN is typically 25 to 35% too narrow, by our tests."], "caution": "Some of these results are doubtful; see the notes after them.", "structure": {"cell": {"a": 4.122, "c": 15.965}, "sites": [["Ba", "4e", 0, 0, 0.3496], ["Zn", "2a", 0, 0, 0], ["F", "4c", 0, 0.5, 0], ["F", "4d", 0, 0.5, 0.25], ["F", "4e", 0, 0, 0.1212]], "relaxed_in": "r²SCAN", "starting_structure": "a calculated one from the Materials Project"}, "values": {"stable_charges": null, "transition_levels": null, "formation_energy_with_fermi_level_at_valence_band_top_eV": null, "formation_energy_with_fermi_level_in_mid_gap_eV": null}, "ground_state": {"method": "r²SCAN", "program": "our DFT code", "energy_above_hull_meV_per_atom": 4, "magnetic_order": "none"}, "notes_on_the_results": {"notes": ["The band edges are HSE06's, by our DFT code, 7.3 eV apart. Aligned by the mean electrostatic potential, HSE06's valence-band top lies 1.30 eV below r²SCAN's, and its conduction-band bottom 0.38 eV above r²SCAN's, whose gap is 5.65 eV with the supercell's settings. Unless it is said below, a deep level stays put while those edges move, so its depth changes by that edge's shift.", "The defect's levels aren't settled, since at a charge of +2 a run didn't finish or didn't settle.", "The study goes on without counting those runs of the defect, so none of the numbers below is settled. As the Fermi level rises through the gap, the defect's charge goes from +1 to 0, then −2. (+1/0) lies 1.28 eV above the valence-band top and 6.05 eV below the conduction-band bottom: its hole traps itself on a single Zn (one with 6 F neighbours). That comes from the closed shell's own orbital, counted from the band edge, which avoids the self-interaction that spreads such a carrier. This level moves with that edge, so HSE06's shift is no part of its depth. This study doesn't try the perfect crystal, which may trap a hole as deeply by itself. (0/−2) lies 5.88 eV above the valence-band top and 1.45 eV below the conduction-band bottom. It takes more than one electron at once, but there the charge −1 lies 0.02 eV higher, so near that a negative U isn't shown.", "At a charge of 0, it has 5 F at 1.94 to 2.16 Å, where Ba had 12 F at 2.60 to 3.16 Å (of which 8 F are now 3.63 to 4.51 Å away), and lies 1.5 Å off the site. At a charge of −2, it has 8 F at 2.73 to 3.23 Å, where Ba had 12 F at 2.60 to 3.16 Å (of which 4 F are now 3.48 Å away). At a charge of +1 the defect has the trapped hole. 56% of its orbital is on one Zn, with 31% in all on three F nearby. The Zn's 6 bonds to F, of 1.92 to 2.12 Å, shorten by between 0.04 and 0.18 Å.", "Formation energy, not settled: 0.43 eV with the Fermi level in mid-gap (−0.86 eV at the valence-band top and −2.48 eV at the conduction-band bottom), under the conditions of growth that favour the defect most, with chemical potentials, counted from the elements at 0 K, of 0.00 eV for Zn and −4.64 eV for Ba, in equilibrium with solid BaF₂ from the Materials Project and solid Ba₆Zn₇F₂₆ from the Materials Project. Where the energy is below zero, the defect would form until it had moved the Fermi level. These energies put the crystal 4 meV per atom above its competing phases of other formulas, which is within the functional's error, so it is taken as level with them, which narrows the chemical potentials' range or fixes them.", "At a charge of −2 the defect can capture a hole from the valence-band top, which frees 5.86 eV. Its luminescence isn't settled, since its levels aren't, so these numbers are only for information. The atoms then move, by 7.9 amu^½ Å in mass-weighted distance, and give 2.46 eV to phonons, so the emission peaks at 3.40 eV. Of that relaxation, 0.64 eV is the correction for the cell's size, mostly for the ions' polarisation beyond it. The motion and its forces are only those within the cell. By the forces that set off that motion, the phonons' mean energy is 24 meV, and so the Huang–Rhys factor is 101. That makes the band 0.58 eV wide at half its height in the cold, and 0.87 eV at 300 K. The two states' parabolas cross 1.2 eV up, which is the classical barrier to capture without light. Any error in HSE06's gap passes into these energies. This capture is at the level (−1/−2), 5.86 eV above the valence-band top and 1.48 eV below the conduction-band bottom. That isn't among the levels above, since the state at a charge of −1 misses being stable by 0.02 eV where it comes nearest. In that state, with one unpaired electron and 66% of the atoms' spin on one Zn, it has 4 F at 2.15 Å, where Ba had 12 F at 2.60 to 3.16 Å (of which 8 F are now 3.36 to 3.95 Å away), and lies 0.7 Å off the site.", "At a charge of +2 at least one starting structure didn't settle, or rearranged the whole cell, and is left out.", "Another form of this crystal is 5 meV per atom lower, so this one may be unstable to a distortion that this supercell can't hold."]}, "run_times": {"this_property": ["Our DFT code, r²SCAN single point (9 atoms, 64 k-points): 5 s on 4 vCPUs (AMD EPYC).", "Our DFT code, HSE06 single point with band energies (9 atoms, 75 k-points, bands at 1 k-point): 26 s on 16 vCPUs (AMD EPYC).", "Our DFT code, r²SCAN single point with band energies (9 atoms, 147 k-points, bands at 4 k-points): 6 s on 4 vCPUs (AMD EPYC).", "Our DFT code, r²SCAN DFPT Γ-point phonons, permittivity and Born charges with their ground state (9 atoms, 64 k-points, further k-points of its own for the field's response): 30 s on 4 vCPUs (AMD EPYC).", "pydefect, finite-size charge corrections, 29 runs: 2 to 4 s each on 4 vCPUs, summing to 79 s.", "Its runs, timed or not, include those on the perfect crystal, and any on an element, but not those behind its hull of competing phases."]}}